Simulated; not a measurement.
{"material": "amorphous SiO₂/largely crystalline HfO₂ with an oxide layer of 50% Be and 50% Zr", "family": "dipole layers between amorphous silica and largely crystalline hafnia", "design": {"dopant": "Zr", "codopant": "Be", "share": 50}, "added_cations_1e14_per_cm2": {"Be": 3.63, "Zr": 3.63}, "method": "Learned potentials made this structure. NEP89 quenched the two films, and PET-MAD relaxed them, and then, with every mass set to 25 u, melted the middle of the stack at 5000 K, held it at 3200 K for 4.5 ps, cooled it to 1400 K in 9 ps and then to 100 K, and relaxed it. r²SCAN at 500 eV (PAW, Γ point, dipole correction) then relaxed it for up to 12 steps, towards 0.12 eV/Å. Atoms tagged 0 stayed where the potentials put them, and those tagged 2 moved as one body. The undoped stacks' and crystalline oxides' values were calculated beforehand in the DFT code, with the same PAW files. A threshold shift is the vacuum step of a blank, which is the same stack with a layer of HfO₂, less this stack's.", "check_against_measurements": "This method missed its check: for six elements, differences between mean shifts were 0.32 V off, where 0.25 was allowed and predicting no change gives 0.44. That supports a large change's direction, and not its size. The other quantities are unchecked. No measured shift was compared for Be. No measured shift was compared for Zr.", "limits": "There is no silicon channel, gate metal or fixed charge, and the layer was put at the interface by hand. The potentials have no explicit long-range electrostatics. PET-MAD's energies favour large dipoles more than r²SCAN's do, so it probably exaggerates differences between layers. The slab's free faces can set its gap. The melt's height is fixed by an assumed volume for each oxide, which the added thickness mostly repeats.", "note": "This is one small glass. Its step scatters from glass to glass by 0.6 to 1.2 V, depending on the layer, so only the mean of many is a prediction. A state's shares are as the DFT code divides it among the atoms, and another division would give other shares.", "zero_of_the_shifts": "The blank only adds HfO₂ to HfO₂, which should shift nothing, yet its vacuum step lies 0.26 ± 0.05 V from that of the stack with no layer, for an unknown cause. So the zero of these shifts is unsure by about that much, and those from the blank were mostly more negative than the measured ones.", "threshold_shift_of_all_cells_V": {"mean": 0.034, "standard_error": 0.067, "cells": 128, "mean_from_the_stack_with_no_layer": 0.299}, "r2SCAN": {"vacuum_step_hafnia_less_silica_eV": -2.185, "slab_gap_eV": 3.971, "highest_filled_state_shares": {"O": 0.95, "Si": 0.02, "Hf": 0.01, "Be": 0.01, "Zr": 0.01}, "lowest_empty_state_shares": {"O": 0.39, "Si": 0.0, "Hf": 0.59, "Be": 0.0, "Zr": 0.02}, "threshold_shift_V": 1.131, "largest_force_left_eV_per_angstrom": 0.078, "dopants": {"Be": {"effective_coordination_number": 3.12, "oxygen_bond_angstrom": 1.592, "share_of_its_oxygens_on_Si": 0.33, "share_of_its_oxygens_on_Hf": 0.58}, "Zr": {"effective_coordination_number": 5.46, "oxygen_bond_angstrom": 2.094, "share_of_its_oxygens_on_Si": 0.27, "share_of_its_oxygens_on_Hf": 0.68}}, "Si_O_Si_bridges": 44, "oxygens_on_one_Si": 8, "O_O_bonds": 0}, "structure_from_the_learned_potentials": {"cell_angstrom": [10.5, 10.5, 29.0], "elements": "O Si O O O Si Si Si Si O O Si O O Si O O Si O O O Si O O O O O Si Si Si O O O O O Si O Si O Si O O O Si Si O O O Si Si O O Si O Si O O O O O O Si O O Si O O O O O O Si Hf O O Hf O Hf O Hf O O Hf O Hf O O O O O Hf Hf Hf O O Hf O O O Hf O Hf O Hf O O O O Hf Hf Hf Hf O Hf O O O Hf O O O O O Hf O Hf O O O O Hf O O O O Hf O O O O O Hf O O O O O O Be Zr O Be Zr O O Be Zr O O O Be O Zr O", "tags": "00010110100001111010110111100011010001011100000110011110100001100101011122221121112222111111222122112222111122111222211221212211111221112122221111111111111111111111", "positions_angstrom": [[9.705, 2.914, 5.581], [5.353, 4.503, 6.991], [2.316, 9.972, 6.105], [5.926, 3.784, 10.978], [0.91, 6.389, 7.921], [9.139, 6.253, 13.417], [6.012, 9.157, 11.468], [0.956, 6.766, 6.322], [0.127, 7.547, 11.22], [6.154, 0.969, 8.187], [7.594, 1.298, 6.019], [10.492, 2.656, 8.731], [0.578, 3.699, 7.635], [9.352, 7.491, 10.245], [4.85, 2.595, 11.32], [10.288, 6.398, 12.277], [2.057, 10.065, 10.525], [9.18, 1.547, 6.357], [5.176, 10.083, 10.44], [6.654, 5.392, 6.612], [1.62, 4.44, 12.808], [1.854, 9.695, 12.123], [1.204, 1.643, 9.109], [0.662, 5.91, 17.787], [10.268, 2.423, 12.657], [5.253, 1.686, 12.566], [8.131, 2.267, 11.705], [7.882, 5.614, 7.617], [3.874, 9.891, 6.642], [2.011, 6.292, 9.107], [0.406, 8.912, 12.071], [7.218, 8.724, 10.487], [5.508, 2.968, 6.474], [3.464, 6.066, 11.664], [10.183, 0.298, 6.008], [0.75, 9.684, 6.571], [4.953, 0.424, 5.939], [7.794, 7.359, 9.883], [9.308, 1.839, 7.956], [2.576, 4.729, 11.526], [10.048, 0.496, 10.523], [3.406, 3.296, 11.72], [0.666, 5.363, 5.499], [6.073, 1.426, 6.621], [3.725, 6.947, 6.804], [9.153, 5.271, 6.773], [5.13, 4.514, 8.612], [2.104, 4.864, 9.937], [8.709, 3.089, 13.036], [10.303, 4.247, 6.314], [4.221, 5.457, 6.347], [9.954, 3.159, 10.144], [0.908, 0.131, 9.557], [3.991, 6.548, 14.12], [6.329, 4.743, 9.753], [3.804, 10.355, 8.206], [10.031, 6.252, 14.787], [2.442, 7.147, 5.868], [4.506, 8.368, 6.567], [0.769, 9.697, 8.204], [0.193, 8.203, 6.105], [3.88, 7.264, 12.696], [5.232, 7.87, 12.04], [7.91, 7.113, 8.268], [4.909, 0.551, 9.156], [1.424, 7.286, 10.273], [7.689, 4.542, 8.839], [4.468, 1.904, 9.903], [3.37, 6.848, 8.4], [1.939, 0.607, 12.922], [8.611, 4.691, 13.153], [9.642, 1.928, 11.176], [0.891, 6.546, 23.063], [0.883, 2.544, 21.495], [0.891, 5.069, 21.679], [4.389, 1.292, 23.075], [10.0, 3.793, 19.836], [4.539, 2.387, 15.884], [2.641, 5.395, 23.495], [0.949, 2.347, 19.314], [4.694, 6.015, 18.269], [7.965, 9.203, 17.811], [6.138, 3.955, 21.969], [6.141, 0.144, 23.501], [0.887, 1.289, 23.075], [7.887, 10.322, 21.68], [4.383, 8.928, 17.668], [2.638, 3.681, 19.832], [2.556, 6.505, 19.463], [6.691, 8.893, 15.385], [6.122, 4.59, 17.981], [4.363, 2.159, 19.409], [7.89, 6.545, 23.065], [4.386, 7.793, 21.487], [0.889, 10.324, 21.673], [9.347, 5.014, 18.428], [2.638, 2.586, 23.449], [7.884, 2.545, 21.489], [8.022, 7.398, 13.437], [9.785, 10.281, 17.82], [6.142, 7.835, 23.443], [7.888, 1.294, 23.073], [4.39, 10.32, 21.686], [2.639, 3.954, 21.973], [9.551, 1.228, 19.235], [6.282, 3.622, 16.235], [2.623, 1.09, 19.614], [9.607, 6.594, 19.673], [6.139, 9.207, 21.971], [9.638, 9.21, 21.959], [6.108, 9.998, 16.794], [2.735, 4.979, 18.127], [7.114, 1.204, 17.532], [4.39, 6.54, 23.07], [2.633, 7.838, 23.44], [9.632, 2.59, 23.451], [7.885, 7.795, 21.48], [0.838, 7.588, 19.314], [1.399, 3.41, 17.596], [9.64, 5.4, 23.493], [4.388, 5.069, 21.68], [5.97, 3.609, 19.786], [9.64, 7.84, 23.43], [4.318, 7.711, 19.311], [4.386, 2.541, 21.49], [2.638, 9.206, 21.965], [4.328, 0.969, 17.582], [5.906, 0.961, 19.862], [0.92, 8.946, 17.77], [6.122, 8.495, 19.824], [7.982, 7.877, 19.333], [9.64, 0.146, 23.491], [6.139, 5.394, 23.494], [9.693, 9.056, 19.79], [2.679, 1.631, 15.562], [7.576, 1.876, 19.483], [2.634, 0.143, 23.494], [7.524, 6.105, 18.31], [7.889, 5.072, 21.678], [0.891, 7.794, 21.476], [6.136, 2.586, 23.444], [9.637, 3.957, 21.974], [4.248, 3.507, 17.757], [2.669, 8.984, 19.749], [9.362, 0.877, 16.268], [6.73, 6.201, 10.385], [7.912, 3.484, 18.299], [6.541, 9.829, 12.897], [7.153, 8.566, 13.961], [8.2, 2.508, 16.256], [2.659, 5.4, 16.113], [5.897, 0.67, 13.521], [2.072, 2.537, 13.617], [8.03, 2.432, 14.308], [5.638, 0.847, 15.139], [1.439, 2.205, 16.395], [2.699, 10.234, 18.071], [3.785, 3.694, 14.525], [9.401, 4.224, 16.542], [2.892, 8.579, 12.688], [3.584, 5.263, 14.803], [1.097, 1.003, 17.596], [0.638, 5.006, 15.751], [0.784, 3.083, 15.112]]}, "structure_after_r2SCAN": {"cell_angstrom": [10.5, 10.5, 29.0], "elements": "O Si O O O Si Si Si Si O O Si O O Si O O Si O O O Si O O O O O Si Si Si O O O O O Si O Si O Si O O O Si Si O O O Si Si O O Si O Si O O O O O O Si O O Si O O O O O O Si Hf O O Hf O Hf O Hf O O Hf O Hf O O O O O Hf Hf Hf O O Hf O O O Hf O Hf O Hf O O O O Hf Hf Hf Hf O Hf O O O Hf O O O O O Hf O Hf O O O O Hf O O O O Hf O O O O O Hf O O O O O O Be Zr O Be Zr O O Be Zr O O O Be O Zr O", "tags": "00010110100001111010110111100011010001011100000110011110100001100101011122221121112222111111222122112222111122111222211221212211111221112122221111111111111111111111", "positions_angstrom": [[9.705, 2.914, 5.581], [5.353, 4.503, 6.991], [2.316, 9.972, 6.105], [5.886, 3.795, 10.98], [0.91, 6.389, 7.921], [9.068, 6.197, 13.312], [6.001, 9.145, 11.412], [0.956, 6.766, 6.322], [0.11, 7.518, 11.202], [6.154, 0.969, 8.187], [7.594, 1.298, 6.019], [10.492, 2.656, 8.731], [0.578, 3.699, 7.635], [9.33, 7.512, 10.247], [4.808, 2.601, 11.286], [10.262, 6.333, 12.218], [2.038, 10.027, 10.499], [9.18, 1.547, 6.357], [5.135, 10.088, 10.442], [6.654, 5.392, 6.612], [1.602, 4.452, 12.81], [1.839, 9.637, 12.082], [1.204, 1.643, 9.109], [0.577, 5.793, 17.579], [10.164, 2.374, 12.594], [5.197, 1.674, 12.525], [8.057, 2.233, 11.541], [7.882, 5.614, 7.617], [3.874, 9.891, 6.642], [2.011, 6.292, 9.107], [0.39, 8.866, 12.077], [7.173, 8.726, 10.4], [5.508, 2.968, 6.474], [3.463, 6.043, 11.619], [10.183, 0.298, 6.008], [0.75, 9.684, 6.571], [4.953, 0.424, 5.939], [7.782, 7.352, 9.87], [9.308, 1.839, 7.956], [2.54, 4.726, 11.505], [10.022, 0.461, 10.472], [3.343, 3.274, 11.668], [0.666, 5.363, 5.499], [6.073, 1.426, 6.621], [3.725, 6.947, 6.804], [9.153, 5.271, 6.773], [5.13, 4.514, 8.612], [2.063, 4.857, 9.926], [8.596, 3.033, 12.899], [10.303, 4.247, 6.314], [4.221, 5.457, 6.347], [9.964, 3.161, 10.14], [0.9, 0.126, 9.538], [4.004, 6.492, 14.065], [6.324, 4.738, 9.748], [3.804, 10.355, 8.206], [9.918, 6.217, 14.705], [2.442, 7.147, 5.868], [4.506, 8.368, 6.567], [0.769, 9.697, 8.204], [0.193, 8.203, 6.105], [3.886, 7.232, 12.657], [5.24, 7.861, 12.028], [7.91, 7.113, 8.268], [4.909, 0.551, 9.156], [1.418, 7.281, 10.273], [7.689, 4.542, 8.839], [4.444, 1.91, 9.871], [3.37, 6.848, 8.4], [1.908, 0.553, 12.863], [8.542, 4.634, 13.05], [9.592, 1.89, 11.1], [0.801, 6.401, 22.83], [0.793, 2.399, 21.262], [0.801, 4.924, 21.446], [4.299, 1.147, 22.842], [9.909, 3.666, 19.609], [4.506, 2.304, 15.711], [2.551, 5.251, 23.262], [0.852, 2.214, 19.088], [4.596, 5.896, 18.08], [7.864, 9.104, 17.598], [6.049, 3.81, 21.736], [6.051, -0.001, 23.269], [0.798, 1.144, 22.842], [7.797, 10.178, 21.448], [4.278, 8.805, 17.446], [2.553, 3.555, 19.618], [2.458, 6.398, 19.25], [6.532, 8.734, 15.219], [6.039, 4.497, 17.772], [4.278, 2.026, 19.188], [7.8, 6.4, 22.833], [4.296, 7.648, 21.255], [0.799, 10.179, 21.441], [9.259, 4.894, 18.205], [2.548, 2.441, 23.216], [7.794, 2.401, 21.256], [7.951, 7.336, 13.284], [9.693, 10.157, 17.572], [6.052, 7.69, 23.21], [7.799, 1.149, 22.84], [4.3, 10.175, 21.453], [2.549, 3.809, 21.74], [9.466, 1.098, 19.004], [6.216, 3.542, 16.038], [2.527, 0.967, 19.374], [9.512, 6.47, 19.451], [6.049, 9.062, 21.738], [9.548, 9.065, 21.726], [6.009, 9.876, 16.611], [2.647, 4.864, 17.935], [7.02, 1.112, 17.338], [4.3, 6.395, 22.837], [2.543, 7.693, 23.207], [9.542, 2.445, 23.218], [7.795, 7.65, 21.248], [0.738, 7.463, 19.07], [1.312, 3.299, 17.401], [9.55, 5.256, 23.26], [4.299, 4.924, 21.447], [5.884, 3.478, 19.566], [9.55, 7.696, 23.197], [4.216, 7.602, 19.08], [4.296, 2.397, 21.257], [2.548, 9.061, 21.732], [4.262, 0.842, 17.387], [5.826, 0.838, 19.662], [0.826, 8.826, 17.536], [6.031, 8.363, 19.596], [7.889, 7.753, 19.098], [9.551, 0.001, 23.258], [6.05, 5.249, 23.261], [9.6, 8.927, 19.553], [2.634, 1.557, 15.404], [7.489, 1.756, 19.251], [2.545, -0.001, 23.261], [7.441, 6.0, 18.076], [7.799, 4.928, 21.445], [0.802, 7.65, 21.244], [6.046, 2.442, 23.211], [9.548, 3.812, 21.741], [4.171, 3.393, 17.546], [2.572, 8.87, 19.514], [9.239, 0.758, 16.04], [6.734, 6.19, 10.391], [7.825, 3.383, 18.087], [6.57, 9.824, 12.809], [7.064, 8.487, 13.81], [8.111, 2.403, 16.054], [2.567, 5.296, 15.93], [5.914, 0.652, 13.421], [2.047, 2.468, 13.506], [7.852, 2.341, 14.114], [5.621, 0.756, 15.007], [1.363, 2.106, 16.211], [2.603, 10.117, 17.824], [3.754, 3.62, 14.385], [9.322, 4.104, 16.319], [2.886, 8.537, 12.659], [3.537, 5.183, 14.666], [0.996, 0.888, 17.354], [0.561, 4.897, 15.533], [0.708, 2.961, 14.956]]}, "run_times": ["melt and quench of 2 cells with the learned potential PET-MAD, 64 runs (164 atoms): 2,131 to 5,766 s each on 4 vCPUs (AMD EPYC, Intel Xeon).", "r²SCAN relaxation, 128 runs (164 atoms): 101 to 643 s each on 16 vCPUs (AMD EPYC, Intel Xeon).", "HSE06 single point, 4 runs (164 atoms): 531 to 794 s each on 16 vCPUs (AMD EPYC, Intel Xeon)."]}